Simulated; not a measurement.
{"formula": "Mn2ZnC", "space_group": "R3m", "property": "magnetic ground state among collinear orders", "method": {"name": "r²SCAN", "program": "dft", "known_error": "On metals of V to Ni other than oxides and halides in our tests, it told rightly whether a magnet has a net moment or is an antiferromagnet in 82 of 96, made strong magnets' net moments 14% too large on average, and gave moments to 13 of 22 that have no magnetic order. Its competing phases and elements may have used any of our builds. Put on one zero, their energies agreed within 0.13 meV per atom in nine of ten, but about one magnetic run in fifty ended in another state."}, "notes": ["The moments are spins alone, and a site's is that within a sphere whose radius is about 0.4 of its atom's shortest bond.", "A label such as Mn1 counts that element's sites, in the structure's order.", "Plain r²SCAN's moments in the antiferromagnetic metals that we tested were about right where the measured ones are large, but 1 to 2 μB too high where those are about 2 μB or less. Plain r²SCAN also gives moments, small or large, to many metals that have no magnetic order."], "caution": "Some of these results are doubtful; see the notes after them.", "values": {"magnetic_order": "antiferromagnetic", "kind_of_order_is_decided_in_this_method": false, "net_moment_μB_per_formula_unit": 0.0, "site_moments_μB": {"Mn1": [2.55, -2.55], "Mn2": [2.46, -2.46], "C": [0.28, -0.28]}, "list_of_orders": [{"order": "the ground state's order (spins opposed in none of the Mn1–Mn2 pairs at 2.71 Å and all at 4.24 Å)", "energy_meV_per_magnetic_atom": -0.8}, {"order": "parallel spins", "energy_meV_per_magnetic_atom": 0}, {"order": "spins opposed in 1/6 of the Mn1–Mn2 pairs at 2.71 Å and half at 4.24 Å", "energy_meV_per_magnetic_atom": 82}, {"order": "spins opposed in 2/3 of the Mn1–Mn2 pairs at 2.71 Å and none at 4.24 Å", "energy_meV_per_magnetic_atom": 97}, {"order": "spins opposed in all of the Mn1–Mn2 pairs at 2.71 Å and none at 4.24 Å", "energy_meV_per_magnetic_atom": 125}]}, "structure": {"cell": {"a": 2.862, "c": 19.278}, "sites": [["Mn", "3a", 0, 0, 0], ["Mn", "3a", 0, 0, 0.2215], ["Zn", "3a", 0, 0, 0.444], ["C", "3a", 0, 0, 0.6108]], "relaxed_in": "r²SCAN", "starting_structure": "a calculated one from the Alexandria database"}, "ground_state": {"method": "r²SCAN", "program": "dft", "energy_above_hull_meV_per_atom": 43}, "notes_on_the_results": {"notes": ["By their coarse meshes of k-points, the list's energies can be several meV off.", "Another structure of this formula, one from OQMD in space group P6_3/mmc, lies 23 meV per atom below the crystal.", "The magnetic order is undecided, since the lowest states are too close to rank with confidence. One of them has a net moment of 4.9 μB per formula unit, and the values are for another. Spins are parallel out to 3.95 Å, and opposed in all of the Mn1–Mn2 pairs at 4.27 Å and in none at 4.88 Å. The spins form (001) layers 2.2 to 4.3 Å apart, two up and two down.", "This is the lowest state found from 16 collinear starts. The list's distances and energies, per Mn, are from rougher runs with fewer k-points, on the structure relaxed from parallel spins. With the two compared states relaxed and with the full k-points, this state lies 2.2 meV per Mn below parallel spins. The list leaves out further states, from +110 up."]}}